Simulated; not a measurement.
{"formula": "Hf4Cu2S", "space_group": "C2/m", "property": "orbital make-up of the electronic states", "method": {"name": "r²SCAN, with Löwdin's projections of the states", "program": "our DFT code", "known_error": "In our tests on 61 crystals, our DFT code and VASP agreed within 0.05 eV on a centre and 1 point on a share nine times in ten, but another choice of orbitals often changes a share by 10 to 60% of itself, and typically moves a centre by 0.1 eV, or by 0.3 for an early metal's d and 0.7 for a metal's p."}, "notes": ["Our DFT code projects the states on free atoms' orbitals, made orthogonal by Löwdin's method, and our own script averages over energy, so counts and shares are approximate.", "A shell's centre is the mean energy of the middle 80% of its filled states, over all its element's atoms, and its marks are the means around their 10% and 90% points. Its count includes its share of the bonds, so a formally empty shell has one too.", "Energies are from the Fermi level, and states are counted down to −12 eV, or −17 for Hf 5d and S 3p. A shell may have gaps between its marks, so its centre is a mean and needn't be a level. Weight in a distant band can pull a mark far out, and the centre too.", "Densities of states are of both spins, and are converged to about 5%, except beside narrow peaks and in dips. Those at the Fermi level are averaged over about 0.1 eV, so beside a steep edge they take in its tail.", "The rest of the states lies in shells that aren't named, such as most elements' outer s, or in no orbital, as between the atoms. Most metals' empty p shells aren't projected on, so their neighbours' counts and shares take in part of that weight.", "These states are calculated without spin–orbit coupling, which would split Hf 5d."], "values": {"filled_shells": {"Hf 5d": {"electrons_per_atom": 3.2, "centre_eV": -2.26, "lower_mark_eV": -6.2, "upper_mark_eV": -0.4}, "Cu 3d": {"electrons_per_atom": 9.6, "centre_eV": -3.76, "lower_mark_eV": -4.3, "upper_mark_eV": -3.0}, "S 3p": {"electrons_per_atom": 4.3, "centre_eV": -6.38, "lower_mark_eV": -7.5, "upper_mark_eV": -3.7}}, "states_at_the_fermi_level_per_eV_per_atom": 0.64, "mean_states_per_eV_per_atom_in_ranges_from_the_fermi_level": {"−1.5 to 0 eV": 0.72, "−0.3 to 0 eV": 0.6, "0 to 0.3 eV": 0.73, "0 to 1.5 eV": 0.61}, "shares_at_the_fermi_level_percent": {"Hf 5d": 76, "Cu 3d": 8, "S 3p": 1, "the rest": 15}, "states_at_the_fermi_level_per_eV_per_atom_of_its_element": {"Hf 5d": 0.86, "Cu 3d": 0.18, "S 3p": 0.063}}, "structure": {"cell": {"a": 11.043, "b": 3.569, "c": 7.776, "beta": 124.45}, "sites": [["Hf", "4i", 0.0916, 0, 0.3817], ["Hf", "4i", 0.3181, 0, 0.9069], ["Cu", "4i", 0.3815, 0, 0.332], ["S", "2a", 0, 0, 0]], "relaxed_in": "r²SCAN", "starting_structure": "a calculated one from the Alexandria database"}, "ground_state": {"method": "r²SCAN", "program": "our DFT code", "energy_above_hull_meV_per_atom": 69, "magnetic_order": "none"}, "notes_on_the_results": {"notes": ["Within 1.5 eV of the Fermi level the density of states, per eV and atom and averaged over about 0.1 eV, is highest (0.83) at −1.05 eV. It stays above half of that from −2.08 to +1.13 eV, which reaches beyond those 1.5 eV. Within 1.5 eV of the Fermi level it is lowest (0.28) at +1.25 eV."]}, "run_times": {"this_property": ["Our DFT code, r²SCAN single point with density of states (7 atoms, 11×11×11 k-mesh, 20×20×20 k-mesh for the density of states): 1.9 min on 16 vCPUs (AMD EPYC)."]}}